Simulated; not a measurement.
{"formula": "Zn2WMoN4", "space_group": "P-6m2", "property": "band gap under pressure", "method": {"name": "r²SCAN, from cells of slightly less and more volume with the shape and atoms relaxed, at 0 K", "program": "dft", "known_error": "In our tests of r²SCAN on nine mostly stiff crystals without moments, the gap's dE/d ln V was on average 1.0 eV from the measured one and its dE/dP 7 meV per GPa, though a soft crystal's error per GPa can be many times that."}, "notes": ["The slopes leave out spin–orbit coupling, which can change them."], "caution": "The crystal's structure or ground state is in some doubt; see the notes after the results.", "structure": {"cell": {"a": 2.904, "c": 10.731}, "sites": [["Zn", "2g", 0, 0, 0.2511], ["W", "1c", "1/3", "2/3", 0], ["Mo", "1f", "2/3", "1/3", 0.5], ["N", "2h", "1/3", "2/3", 0.3797], ["N", "2i", "2/3", "1/3", 0.1209]], "relaxed_in": "r²SCAN", "starting_structure": "a calculated one from the Open Quantum Materials Database"}, "values": {"gap_slope_with_pressure_meV_per_GPa": 12.7, "gap_slope_with_log_volume_eV": -3.59, "least_direct_gap_slope_with_log_volume_eV": -3.69, "hydrostatic_bulk_modulus_GPa": 282}, "ground_state": {"method": "r²SCAN", "program": "dft", "energy_above_hull_meV_per_atom": 51, "band_gap_eV": 0.45, "band_gap_with_spin_orbit_eV": 0.43, "magnetic_order": "none"}, "notes_on_the_results": {"notes": ["With 2% less and more volume (steps of 0.02 in ln V), and the shape and atoms relaxed, the pressure changes by +5.89 and −5.37 GPa, which is a bulk modulus of 282 GPa. Each 1% of volume changes a by 0.30% and c by 0.40%.", "The r²SCAN gap changes by +71 meV when squeezed and by −73 meV when stretched, so dE/d ln V is −3.59 eV and dE/dP is 12.7 meV per GPa.", "The least direct gap changes by +72 meV when squeezed and by −75 meV when stretched, so its dE/d ln V is −3.69 eV and its dE/dP is 13.1 meV per GPa.", "The remaining notes are on the crystal's structure and ground state.", "In r²SCAN, a gap as narrow as this crystal's is often half the real one, or less."]}, "run_times": {"this_property": ["r²SCAN relaxation in a fixed cell, 5 runs (8 atoms, 676 k-points): from 11 s (1 step) to 20 s (4 steps) on 4 vCPUs, summing to 77 s.", "r²SCAN single point with band energies, 3 runs (8 atoms, 363 k-points, bands at 49 k-points): 11 s each on 4 vCPUs, summing to 33 s.", "Together these used 7.3 vCPU-minutes."]}}